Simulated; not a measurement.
{"step": "Si–Si + HF → Si–F + H–Si", "site": "a vacancy of O", "place": "1.8 Å into the amorphous SiO₂ from interface 1, amorphous InGaZnO₄ under amorphous SiO₂", "stack": "amorphous SiO₂ on amorphous InGaZnO₄ (model 2)", "series": ["the reactions of one O vacancy (at O204, a vacancy of O) in a stack of amorphous SiO₂ on amorphous InGaZnO₄ (model 2), by the reagent", "the step Si–Si + HF → Si–F + H–Si, at the O vacancy of amorphous SiO₂ in a stack of amorphous SiO₂ on amorphous InGaZnO₄ (model 2), by its depth at interface 1, amorphous InGaZnO₄ under amorphous SiO₂"], "model": "The clean cell has 245 atoms and is 11.0 × 11.0 Å in the plane. It repeats 14 Å of amorphous InGaZnO₄ and 13 Å of amorphous SiO₂, with no vacuum. The periodic stack has 14 Å of amorphous InGaZnO₄ and 13 Å of amorphous SiO₂, with two abrupt interfaces and no hydrogen. Both glasses were melted and quenched together, with walls to keep their cations from mixing, on the learned potential NEP89, and then annealed on the learned potential PET-MAD, while a restraint kept the layers from polarising along the normal. This one was chosen from 8 that r²SCAN relaxed, by their energies, gaps, built-in fields and odd coordinations. r²SCAN aged it by keeping whichever of 280 local disturbances lowered it, and relaxed its atoms and its period at a fixed area. It is one model of many possible local structures.", "method": "Plane-wave PAW DFT in our DFT code, with waves that fade out about a cutoff of 510 eV and end at 561, the one k-point (¼, ¼, ¼) and 0.01 eV of Gaussian smearing. A model of springs sketched routes for this step, with its possible partners and the sides from which they meet. A learned potential followed those, and proposed 4 routes. The meta-GGA r²SCAN took a single point at each one's top, and relaxed the ends of each, with all atoms free in a fixed lattice. It ran a climbing-image nudged elastic band of five inner images on 2 of them, and the one with about the lowest top is given, with a preference for the named bonds and for low ends. The screened hybrid HSE06 then relaxed that route's ends and band again. The values in the double range-separated hybrid HISS are single points on HSE06's structures. The values in r²SCAN+rVV10 and the GGA RPBE are single points on r²SCAN's structures. The periodic images of each stage's fitted dipole are removed by this study's own model of layered dielectrics. Every functional's start, top and end were solved with a search for lower electronic states. This is one step at one site of one model, and another mechanism can be lower. The energies have no vibrations, tunnelling or temperature.", "known_errors": "Against 10 measured activation energies of H₂'s reaction with dangling bonds and of the H's loss, with zero-point terms, HSE06 was 0.35 eV off on average (16% of their size). That missed our marks, but beat predicting no change between like cases. The others' mean misses were: HISS 0.36 eV (17%), r²SCAN 0.39 eV (18%). At the Si and Ge of a channel, its barriers counted from H₂ in the gas were on average 0.33 eV too low (21%), and its energies to free an H atom 0.48 eV too high (18%). Some of the measured barriers count from H₂ dissolved in the oxide, which could move that first error by 0.1 eV (6%) either way. Those are all in Si, SiGe, SiC or SiO₂, and no other material's, passivant's or step's energy was checked. In 162 cases drawn at random, a wider search from another seed found a top over 0.1 eV lower in r²SCAN for 11, by up to 1.05 eV (65% of its barrier). In 124 cases, VASP's r²SCAN barrier on the same structures differed by 0.01 eV on average (0.9%). A site alone was relaxed once from the clean stack's structure, with no search for lower forms. ", "notes": ["In HSE06 and r²SCAN an atom over 5 Å away moves by over 0.4 Å between the ends, so the energies may include a change in the stack itself.", "In r²SCAN another route's start, with the reactants placed otherwise, lies 0.19 eV under this one's, so the barrier from there is that much higher."], "conventions": "The reaction energy is the end's less the start's. Each is this route's own local minimum, with the reactants or the products side by side, and their lowest form can lie well under it. Atoms keep their numbers in the clean stack, but for added ones and the site's own H, which follow those, and z runs across the layers. Each near atom is given in one periodic image, so a bond may cross the cell's edge. An IAO charge is an atom's charge in our DFT code's intrinsic atomic orbitals.", "bonds_in_HSE06": {"broken": ["Si157–Si164", "F246–H247"], "formed": ["Si157–H247", "Si164–F246"]}, "barrier_eV": {"HSE06": 1.05, "HISS": 1.11, "r²SCAN": 0.99, "r²SCAN+rVV10": 0.97, "RPBE": 1.11}, "reverse_barrier_eV": {"HSE06": 3.79, "HISS": 4.25, "r²SCAN": 3.84, "r²SCAN+rVV10": 3.84, "RPBE": 3.02}, "reaction_energy_eV": {"HSE06": -2.74, "HISS": -3.14, "r²SCAN": -2.86, "r²SCAN+rVV10": -2.87, "RPBE": -1.91}, "eV over the neutral site alone and HF in the gas": {"start": {"HSE06": -0.12, "HISS": -0.18, "r²SCAN": -0.31, "r²SCAN+rVV10": -0.47, "RPBE": 0.26}, "top": {"HSE06": 0.93, "HISS": 0.92, "r²SCAN": 0.68, "r²SCAN+rVV10": 0.5, "RPBE": 1.37}, "end": {"HSE06": -2.86, "HISS": -3.32, "r²SCAN": -3.17, "r²SCAN+rVV10": -3.34, "RPBE": -1.64}}, "agreement_of_the_functionals": {"spread_of_the_barrier": "0.14 eV, or 13% of HSE06's barrier", "all_give_the_reaction_energy_one_sign": true}, "paths": {"HSE06": {"distance_along_it_angstrom": [0.0, 0.74, 1.79, 2.76, 3.8, 4.99, 5.95], "uncorrected_energy_eV": [0.0, 0.11, 0.59, 1.05, -1.6, -2.62, -2.74], "lengths_angstrom": {"Si157–Si164": [2.51, 2.52, 2.58, 2.81, 3.22, 3.63, 3.75], "Si157–H247": [3.35, 3.12, 2.44, 2.04, 1.45, 1.44, 1.44], "Si164–F246": [2.72, 2.63, 2.52, 2.01, 1.61, 1.58, 1.58], "F246–H247": [0.97, 0.95, 0.93, 1.01, 1.75, 2.17, 2.3]}}, "r²SCAN": {"distance_along_it_angstrom": [0.0, 1.19, 1.78, 2.98, 4.07, 5.14, 6.31], "uncorrected_energy_eV": [0.0, 0.43, 0.49, 0.98, -1.69, -2.67, -2.86], "lengths_angstrom": {"Si157–Si164": [2.52, 2.52, 2.56, 2.82, 3.23, 3.61, 3.76], "Si157–H247": [3.37, 2.62, 2.6, 2.05, 1.45, 1.44, 1.44], "Si164–F246": [2.79, 2.78, 2.61, 2.05, 1.61, 1.58, 1.58], "F246–H247": [0.97, 0.94, 0.93, 1.02, 1.78, 2.16, 2.32]}}}, "hydrogen's_vibrations_in_r²SCAN": {"moving_atoms_with_all_others_held": ["H247"], "harmonic_modes_per_cm": {"start": [870, 1037, 2866], "top": [373, 661, 2320], "end": [823, 911, 2425]}, "note": "The top's unstable mode needs atoms that are held here, so it isn't among these, and the top's zero-point term keeps a mode too many.", "zero_point_energy_to_add_eV": {"barrier": {"H": -0.088, "D": -0.062}, "reverse_barrier": {"H": -0.05, "D": -0.035}, "reaction_energy": {"H": -0.038, "D": -0.027}}}, "rates": {"about": "Estimates as (kT/h) exp(−barrier/kT), with any zero-point term above, and with no entropy or tunnelling. They are for atoms that already lie as at that end, so the supply of a reactant isn't in them. A barrier under 0.15 eV has none, nor has a path with no top between its ends, or an end that is held or that lies over a dip. The isotope ratio is from the harmonic partition functions of the modes above. An error of 0.1 eV is a factor of 18 at 125 °C, and of 6 at 400 °C.", "forward at 125 °C": {"log10_per_second": {"HSE06": 0.7, "HISS": 0.0, "r²SCAN": 1.5, "r²SCAN+rVV10": 1.8, "RPBE": 0.0}, "spread_in_decades": 1.8, "rate_over_that_with_D_for_every_moving_H": 1.8}, "forward at 400 °C": {"log10_per_second": {"HSE06": 5.9, "HISS": 5.5, "r²SCAN": 6.4, "r²SCAN+rVV10": 6.5, "RPBE": 5.5}, "spread_in_decades": 1.0, "rate_over_that_with_D_for_every_moving_H": 1.3}, "reverse at 125 °C": {"log10_per_second": {"HSE06": -34.4, "HISS": -40.2, "r²SCAN": -35.1, "r²SCAN+rVV10": -35.1, "RPBE": -24.7}, "spread_in_decades": 15.5, "rate_over_that_with_D_for_every_moving_H": 1.3}, "reverse at 400 °C": {"log10_per_second": {"HSE06": -14.9, "HISS": -18.3, "r²SCAN": -15.2, "r²SCAN+rVV10": -15.2, "RPBE": -9.1}, "spread_in_decades": 9.2, "rate_over_that_with_D_for_every_moving_H": 1.1}}, "electrons_in_HSE06": {"gap of amorphous InGaZnO₄, eV": 2.62, "start": {"iao_charges": {"F246": -0.53, "H247": 0.43, "Si164": 1.41, "Si157": 1.33}, "localised orbitals over the valence edge of amorphous InGaZnO₄": [{"eV": 0.29, "spin": "both", "filling": 1.0, "largest_shares": {"Si164": 0.23, "Si157": 0.22, "O210": 0.11, "O177": 0.09}}]}, "top": {"iao_charges": {"F246": -0.43, "H247": 0.35, "Si164": 1.6, "Si157": 1.22}, "localised orbitals over the valence edge of amorphous InGaZnO₄": [{"eV": 0.88, "spin": "both", "filling": 1.0, "largest_shares": {"Si157": 0.21, "H247": 0.17, "Si164": 0.11, "F246": 0.09}}]}, "end": {"iao_charges": {"F246": -0.54, "H247": -0.17, "Si164": 1.92, "Si157": 1.48}}}, "ends_in_HSE06": {"start": [{"atom": "F246", "bonds_angstrom": {"H247": 0.967}}, {"atom": "H247", "bonds_angstrom": {"F246": 0.967}}, {"atom": "Si164", "bonds_angstrom": {"O210": 1.615, "O237": 1.643, "O95": 1.645, "Si157": 2.509}, "bond_angles_degrees": [98.3, 100.0, 100.2, 101.2, 112.6, 143.8]}, {"atom": "Si157", "bonds_angstrom": {"O177": 1.634, "O186": 1.661, "O233": 1.669, "Si164": 2.509}, "bond_angles_degrees": [95.5, 102.4, 102.9, 110.4, 115.2, 127.8]}], "end": [{"atom": "F246", "bonds_angstrom": {"Si164": 1.576}}, {"atom": "H247", "bonds_angstrom": {"Si157": 1.443}}, {"atom": "Si164", "bonds_angstrom": {"F246": 1.576, "O95": 1.591, "O210": 1.601, "O237": 1.603}, "bond_angles_degrees": [106.3, 109.0, 109.6, 110.4, 110.6, 110.9]}, {"atom": "Si157", "bonds_angstrom": {"H247": 1.443, "O177": 1.629, "O186": 1.634, "O233": 1.648}, "bond_angles_degrees": [107.5, 107.6, 108.5, 109.7, 109.8, 113.7]}]}, "near_atoms_in_HSE06_angstrom": {"start": {"H247": [1.34, -1.09, 0.57], "F246": [1.09, -0.19, 0.82], "Si164": [-1.38, 0.9, 1.15], "Si157": [-1.6, -0.5, -0.92], "O233": [-0.38, -1.11, -1.88], "O210": [-1.74, 2.33, 0.5], "O134": [1.92, -2.34, 0.05], "O95": [-0.35, 1.34, 2.36], "O177": [-2.42, -1.71, -0.2], "O180": [2.47, 1.87, -0.68], "O237": [-2.62, 0.29, 2.05], "O76": [-0.02, 1.66, -2.85], "In36": [1.15, -2.57, -1.82], "O186": [-2.68, 0.07, -2.04], "Zn56": [-0.2, 0.0, -3.71], "O120": [2.85, -1.3, -2.19], "Si174": [-2.55, 3.36, -0.4], "Si168": [3.47, -2.36, 0.44], "Si156": [-2.76, -2.9, 0.82], "O207": [4.11, -0.77, 0.46], "O116": [1.68, -1.62, 3.54], "O79": [-2.67, 3.01, -1.97], "O102": [-2.82, -2.35, 2.34], "Si152": [0.02, 1.74, 3.88], "Si160": [-3.4, -0.91, 2.78], "O193": [3.45, -2.84, 1.97], "O220": [0.34, 0.35, 4.69], "O90": [-1.79, -4.04, -1.82], "Zn44": [-3.78, -1.29, -2.97]}, "top, those over 0.1 Å from the start": {"H247": [0.0, 0.0, 0.0], "F246": [0.59, 0.37, 0.73], "Si164": [-1.26, 0.9, 1.3], "Si157": [-1.65, -0.63, -1.02], "O233": [-0.46, -1.26, -2.04], "O210": [-1.64, 2.21, 0.46], "O95": [-0.48, 1.48, 2.61], "O177": [-2.48, -1.8, -0.25], "O237": [-2.5, 0.14, 2.02], "O186": [-2.75, -0.01, -2.1], "Si174": [-2.49, 3.26, -0.4], "O102": [-2.85, -2.45, 2.32], "Si152": [0.05, 1.82, 4.08], "O220": [0.39, 0.41, 4.83], "O90": [-1.83, -4.17, -1.82], "Zn44": [-3.86, -1.36, -3.01]}, "end, those over 0.1 Å from the start": {"H247": [-0.92, 0.36, -0.79], "F246": [-0.25, 0.03, 1.39], "Si164": [-1.33, 1.1, 1.8], "Si157": [-1.57, -0.75, -1.45], "O233": [-0.46, -1.49, -2.4], "O210": [-1.67, 2.06, 0.57], "O134": [1.87, -2.34, -0.06], "O95": [-0.68, 1.96, 2.98], "O177": [-2.24, -1.73, -0.33], "O180": [2.48, 1.78, -0.65], "O237": [-2.65, 0.35, 2.31], "O76": [0.06, 1.53, -2.97], "In36": [1.24, -2.7, -1.92], "O186": [-2.76, -0.18, -2.42], "Zn56": [-0.13, -0.09, -3.92], "O120": [2.87, -1.34, -2.31], "Si174": [-2.44, 3.13, -0.36], "Si168": [3.37, -2.36, 0.39], "Si156": [-2.71, -2.89, 0.7], "O116": [1.68, -1.47, 3.62], "O79": [-2.55, 2.75, -1.92], "O102": [-2.73, -2.3, 2.2], "Si152": [0.14, 2.01, 4.36], "O193": [3.34, -2.75, 1.95], "O220": [0.43, 0.51, 4.9], "O90": [-1.94, -4.3, -1.78], "Zn44": [-4.01, -1.45, -3.19]}}, "other_routes_in_r²SCAN": ["Its top lies 0.02 eV over the given one's."], "in_a_second_code_eV": {"about": "r²SCAN single points on the same structures, over the start and uncorrected.", "VASP 6.6.1": {"top": 1.01, "end": -2.81}, "our DFT code": {"top": 0.98, "end": -2.86}}, "run_times": ["r²SCAN relaxation in our DFT code (245 atoms): 64 s on 16 vCPUs (AMD EPYC).", "r²SCAN single point with a search for lower states in our DFT code, 5 runs (244 to 246 atoms): 119 to 227 s each on 16 vCPUs (AMD EPYC).", "searches for saddles and their ends with a learned potential, and not DFT (246 atoms): 90 s on one shared H100.", "r²SCAN single point in our DFT code, 4 runs (246 atoms): 51 to 76 s each on 16 vCPUs (AMD EPYC).", "r²SCAN relaxation of a reaction's end in our DFT code, 9 runs (244 to 246 atoms): 82 to 180 s each on 16 vCPUs (AMD EPYC).", "r²SCAN elastic band in our DFT code, 2 runs (246 atoms): 1,172 to 2,366 s each on 16 vCPUs (AMD EPYC, Intel Xeon).", "HSE06 relaxation in our DFT code (245 atoms): 499 s on 16 vCPUs (AMD EPYC).", "HSE06 single point with a search for lower states in our DFT code, 5 runs (244 to 246 atoms): 35 to 44 s each on one H200.", "HSE06 relaxation of a reaction's end in our DFT code, 3 runs (244 to 246 atoms): 14 to 25 s each on one H200.", "HSE06 elastic band in our DFT code (246 atoms): 110 s on one H200.", "HISS single point with a search for lower states in our DFT code, 5 runs (244 to 246 atoms): 54 to 77 s each on one H200.", "RPBE single point with a search for lower states in our DFT code, 5 runs (244 to 246 atoms): 85 to 245 s each on 16 vCPUs (AMD EPYC, Intel Xeon).", "r²SCAN+rVV10 single point with a search for lower states in our DFT code, 5 runs (244 to 246 atoms): 113 to 183 s each on 16 vCPUs (AMD EPYC).", "r²SCAN displacements of hydrogen in our DFT code, 3 runs (246 atoms): 188 to 271 s each on 16 vCPUs (AMD EPYC)."]}